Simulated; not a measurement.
{"formula": "Ba2PdBr6", "space_group": "P2_1/c", "property": "band gap", "method": {"name": "HSE06, without phonons or spin–orbit coupling, but for the values that name the coupling", "program": "dft", "known_error": "In our tests on nine compounds of Pd, Pt or Ir without moments, none an oxide, fluoride or chloride, HSE06 missed the measured gap by 0.3 eV on average, either way."}, "notes": ["HSE06's band edges were sought on its k-mesh, at points where the ground state's bands lie at or near their edges, and where its own levels pointed to a narrower gap. So a place that symmetry doesn't fix is usually taken from those bands, and is only rough.", "Coordinates of k are in the reciprocal axes of the conventional cell."], "structure": {"cell": {"a": 6.491, "b": 8.981, "c": 11.861, "beta": 123.39}, "sites": [["Ba", "4e", 0.1668, 0.1223, 0.7369], ["Pd", "2a", 0, 0, 0], ["Br", "4e", 0.1312, 0.1617, 0.4506], ["Br", "4e", 0.2785, 0.6469, 0.4597], ["Br", "4e", 0.3303, 0.0128, 0.241]], "relaxed_in": "r²SCAN+rVV10", "starting_structure": "a calculated one from the Alexandria database"}, "values": {"band_gap_eV": 2.31, "gap_type": "indirect, but nearly direct", "valence_top_at": "Γ", "conduction_bottom_at": "near k = (0.23, 0.06, −0.62)", "least_direct_gap_eV": 2.33, "least_direct_gap_at": "Γ", "band_gap_with_spin_orbit_eV": 2.3}, "ground_state": {"method": "r²SCAN+rVV10", "program": "dft", "energy_above_hull_meV_per_atom": 21, "band_gap_eV": 1.22, "magnetic_order": "none"}, "notes_on_the_results": {"notes": ["The gap with spin–orbit coupling is HSE06's, less the 0.01 eV that the coupling takes from the gap in r²SCAN on this structure."]}, "run_times": {"this_property": ["HSE06 single point with band energies (18 atoms, 36 k-points, bands at 7 k-points): 36 s on 32 vCPUs (Intel Xeon).", "r²SCAN single point (18 atoms, 16 k-points): 14 s on 4 vCPUs (Intel Xeon).", "r²SCAN single point (18 atoms, 72 k-points): 10 s on 16 vCPUs (Intel Xeon).", "r²SCAN single point with band energies, 2 runs (18 atoms, 16 k-points): 12 s (bands at 24 k-points) and 19 s (bands at 69 k-points) on 16 vCPUs (Intel Xeon).", "r²SCAN+SOC single point with band energies (18 atoms, 16 k-points, with a search for the band edges over many further k-points): 34 s on 16 vCPUs (Intel Xeon).", "Together these used 40 vCPU-minutes.", "Of these, the runs added for a study of the band edges with spin–orbit coupling (methods run: r²SCAN, r²SCAN+SOC) used 21 vCPU-minutes.", "A calculation may also rest on runs that weren't added for it."]}}